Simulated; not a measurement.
{"formula": "Na2MgPo2", "space_group": "Ibam", "property": "Bader charges", "method": {"name": "r²SCAN+rVV10, with Bader's analysis of the density", "program": "our DFT code", "known_error": "In our tests on over 100 crystals, our DFT code's and VASP's mean charges of an element differed by 0.01 e in the median, and by about 0.3 e at most, in perchlorates, where our DFT code's match a calculation with all the electrons."}, "notes": ["A Bader charge is not an oxidation state: in a salt it's usually smaller, and in an alloy it also counts how the atoms share the space.", "Our own script averages the atoms' charges, and gives any maximum of the density on a bond between two like atoms of a non-metal or metalloid to those atoms.", "The values leave out spin–orbit coupling.", "The remaining notes are on the crystal's structure and ground state.", "Nearly all the compounds of Po from which the hull is built are copies of like elements' compounds, so a missing competing phase is likelier than usual.", "Without spin–orbit coupling, the gap in r²SCAN+rVV10 of a compound of Pb, Bi or Po can be far wider than the real one, as it is in PbTe and Bi₂Te₃.", "With spin–orbit coupling a gap in r²SCAN+rVV10 is usually too narrow, so it needn't be nearer the real one than the gap without."], "structure": {"cell": {"a": 7.615, "b": 12.732, "c": 6.727}, "sites": [["Na", "8j", 0.1488, 0.3696, 0], ["Mg", "4a", 0, 0, 0.25], ["Po", "8j", 0.2273, 0.1231, 0]], "relaxed_in": "r²SCAN+rVV10", "starting_structure": "a guess, made by putting other elements into another crystal's structure, with its cell estimated from like compounds, by learned potentials and a fit to DFT's volumes"}, "values": {"mean_charges_e": {"Na": 0.84, "Mg": 1.56, "Po": -1.62}, "mean_basin_volumes_Å3": {"Na": 11.3, "Mg": 7.7, "Po": 66.4}}, "ground_state": {"method": "r²SCAN+rVV10", "program": "our DFT code", "energy_above_hull_meV_per_atom": 0, "magnetic_order": "none"}, "run_times": {"this_property": ["Our DFT code, r²SCAN+rVV10 single point with Bader charges (10 atoms, 135 k-points): 57 s on 4 vCPUs (Intel Xeon)."]}}